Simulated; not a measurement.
{"formula": "Pd4Au3", "space_group": "Immm", "property": "electric field gradients and quadrupole couplings", "method": {"name": "r²SCAN", "program": "our DFT code", "known_error": "These runs use's own PAW data, which differ from the ground state's."}, "notes": ["The gradients are for atoms at rest. Vzz is the tensor's principal value of largest size. A coupling is the size of eQVzz/h, for the isotope's tabulated quadrupole moment Q (Stone, IAEA, INDC(NDS)-0833, 2021). A site's number counts its element's sites in the structure's order.", "Spin–orbit coupling is left out, which can move the gradients at and beside Au. In our tests it moved some heavy elements' by next to nothing, and Bi's in Bi₂Se₃ by over half."], "caution": "Some of these results are doubtful; see the notes after them.", "values": {"sites": {"Pd1": {"Vzz_1e21_V_per_m2": 1.72, "asymmetry": 0.17, "isotope": "105Pd", "quadrupole_coupling_size_MHz": 27.5, "highest_NQR_line_MHz": 8.19}, "Pd2": {"Vzz_1e21_V_per_m2": -2.11, "asymmetry": 0.64, "isotope": "105Pd", "quadrupole_coupling_size_MHz": 33.7, "highest_NQR_line_MHz": 9.47}, "Au1": {"Vzz_1e21_V_per_m2": -0.79, "asymmetry": 0.97, "isotope": "197Au", "quadrupole_coupling_size_MHz": 10.4, "highest_NQR_line_MHz": 5.97}, "Au2": {"Vzz_1e21_V_per_m2": 0.17, "asymmetry": 0.78, "Vzz_axis": "along b", "isotope": "197Au", "quadrupole_coupling_size_MHz": 2.31, "highest_NQR_line_MHz": 1.27}}}, "structure": {"cell": {"a": 2.832, "b": 3.959, "c": 19.977}, "sites": [["Pd", "4i", 0, 0, 0.2847], ["Pd", "4i", 0, 0, 0.428], ["Au", "2a", 0, 0, 0], ["Au", "4i", 0, 0, 0.1443]], "relaxed_in": "r²SCAN", "starting_structure": "a calculated one from the Alexandria database"}, "ground_state": {"method": "r²SCAN", "program": "our DFT code", "energy_above_hull_meV_per_atom": 12, "magnetic_order": "none"}, "notes_on_the_results": {"notes": ["At Au2, a coarser mesh of k-points changes the gradient by 19%.", "By Löwdin's projections in our DFT code, Au1's d orbitals hold 9.73 electrons, and dxy + dx²−y² − (dxz + dyz)/2 − dz² is −0.01, with z along the axis of Vzz; Au2's d orbitals hold 9.73 electrons, and dxy + dx²−y² − (dxz + dyz)/2 − dz² is 0.00, with z along the axis of Vzz. These counts move charge from anions to cations, so they compare only between sites with like neighbours, and to about 0.03 electron. A positive imbalance makes Vzz more positive, but uneven p orbitals, which aren't counted, often outweigh it.", "The gradient at Pd1 and Pd2 is what is left of large parts that cancel. In our repeats of gradients over 0.3 × 10²¹ V/m² that passed our other checks, our DFT code's and VASP's sizes differed by over a quarter at 3 of 36 sites of Pd.", "The gradient at Au1 and Au2 is less sure than the known error says. Those of linear gold(I) were 11 to 38% too small, and those of square-planar gold(III) up to 1.9 mm/s off, most of all where the measured one is near zero.", "At Pd1 and Pd2, a coarser mesh of k-points may change the gradient by up to a quarter, or by 0.04 × 10²¹ V/m² where it is small.", "Where the asymmetry is near 1, Vzz's sign and axis say little."]}, "run_times": {"this_property": ["Our DFT code, r²SCAN single point with electric field gradients (7 atoms, 4,320 k-points): 1.7 min on 4 vCPUs (Intel Xeon).", "Our DFT code, r²SCAN single point with electric field gradients on a coarser k-mesh as a check (7 atoms, 2,160 k-points): 90 s on 4 vCPUs (Intel Xeon).", "Our DFT code, r²SCAN single point (7 atoms, 784 k-points): 17 s on 4 vCPUs (AMD EPYC).", "Together these used 14 vCPU-minutes."]}}